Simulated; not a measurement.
{"formula": "Lu11Y5O24", "space_group": "C2", "property": "large polarons", "method": {"name": "r²SCAN, by Fröhlich's model and Feynman's solution of it, from the band masses, the Born charges and the vibrations at Γ", "program": "dft", "known_error": "In our tests on six simple semiconductors and halides, the electrons' coupling lay within 20% of the value that follows from measurements in five (listed by Devreese, arXiv:cond-mat/0004497) and was half of it in CuCl (whose measured phonon we took from memory), and holes, edges of d or f bands and compounds of Pb, Bi or Po weren't tested."}, "notes": ["r²SCAN puts lutetium's filled 4f level too high, which may make the holes too heavy. In our tests on 66 wide-gap oxides of Lu, their conductivity mass in r²SCAN was typically 1.5 times that on HSE06's bands, and in 20 it was over twice that.", "Masses are in electron masses, at the polar phonons' energy from each band edge, and α is the Fröhlich coupling. The model leaves out short-range forces, which can trap a carrier whatever its α.", "The remaining notes are on the crystal's structure and ground state.", "The gap in r²SCAN is typically 20 to 30% too narrow, by our tests."], "caution": "Some of these results are doubtful; see the notes after them.", "values": {"electron_frohlich_coupling": 1.76, "electron_polaron_binding_meV": 128, "electron_polaron_mass_m_e": 0.67, "hole_frohlich_coupling": 5.01, "hole_polaron_binding_meV": 382, "hole_polaron_mass_m_e": 16, "mean_longitudinal_polar_phonon_meV": 71}, "structure": {"cell": {"a": 14.745, "b": 10.435, "c": 10.433, "beta": 134.96}, "sites": [["Lu", "2a", 0, 0, 0], ["Lu", "2a", 0, 0.5003, 0], ["Lu", "2b", 0, 0.4363, 0.5], ["Lu", "4c", 0.0318, 0.219, 0.7824], ["Lu", "4c", 0.0324, 0.7177, 0.2821], ["Lu", "4c", 0.2493, 0.4687, 0.0307], ["Lu", "4c", 0.2495, 0.4681, 0.5318], ["Y", "2b", 0, 0.9371, 0.5], ["Y", "4c", 0.2494, 0.2176, 0.2493], ["Y", "4c", 0.2491, 0.7194, 0.2482], ["O", "4c", 0.1065, 0.3486, 0.0071], ["O", "4c", 0.1066, 0.5877, 0.5071], ["O", "4c", 0.1064, 0.8488, 0.2059], ["O", "4c", 0.1088, 0.0901, 0.7104], ["O", "4c", 0.1187, 0.6183, 0.9756], ["O", "4c", 0.1195, 0.1182, 0.2631], ["O", "4c", 0.1196, 0.3175, 0.4768], ["O", "4c", 0.1208, 0.8172, 0.766], ["O", "4c", 0.1502, 0.0747, 0.0201], ["O", "4c", 0.15, 0.3626, 0.7804], ["O", "4c", 0.151, 0.5749, 0.2811], ["O", "4c", 0.1527, 0.8593, 0.5208]], "relaxed_in": "r²SCAN", "starting_structure": "a guess, made by putting other elements into another crystal's structure, and relaxing or resizing it with learned potentials"}, "ground_state": {"method": "r²SCAN", "program": "dft", "energy_above_hull_meV_per_atom": 2, "magnetic_order": "none"}, "notes_on_the_results": {"notes": ["ε∞ is 3.83 and ε₀ is 12.8, and 1/ε∞ − 1/ε₀, as a mean over directions, is 0.183. The longitudinal polar modes that screen most lie at about 72 meV.", "Electrons, at Γ: the conductivity mass is 0.48, and α uses ⟨√m⟩² = 0.48. Summed over the polar modes, α is 1.76, and with a mean phonon of 71 meV the length √(ħ/2mω) is 10.6 Å. The polaron is bound by 128 meV, and its mass is 0.67.", "Holes, at Γ: the conductivity mass is 3.8, and α uses ⟨√m⟩² = 3.9, over 3 bands. Summed over the polar modes, α is 5.01, and with a mean phonon of 71 meV the length √(ħ/2mω) is 3.7 Å. The polaron is bound by 382 meV, and its mass is 16. The bands' mixing, which is left out, would make the polaron heavier. By direction and band, the masses run from about 0.85 to 7.0 or more, so one mass stands for them only roughly. So heavy a carrier, with so short a length, may really be a small polaron, which this model doesn't describe."]}, "run_times": {"this_property": ["r²SCAN DFPT Γ-point phonons, permittivity and Born charges with their ground state (40 atoms, 24 k-points, further k-points of its own for the field's response): 5.9 min on 16 vCPUs (AMD EPYC).", "r²SCAN single point with band energies (40 atoms, 24 k-points, bands at 105 k-points): 77 s on 16 vCPUs (AMD EPYC).", "Together these used 1.9 vCPU-hours."]}}